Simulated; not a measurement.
{"step": "AlH2F* → AlHF* + H*", "face": "D0₂₃-ZrAl₃(110)", "about": "Part of a network of reactions for the thermal atomic layer deposition of ZrAl3 on itself. The slab was cut from the crystal at rev-vdW-DF2's lattice (a = 4.007, c = 17.296 Å), and is 8.6 Å thick, with its lowest 57% of atoms held and Al outermost. In rev-vdW-DF2 it had the lowest surface energy of 26 endings of 5 low-index faces that aren't polar, each in its smallest cell, at chemical potentials midway between those of the film's equilibria with its two neighbouring solids. In rev-vdW-DF2's tests of this slab with Cl, CO and an adatom, a finer k-mesh than the energies' moved an energy of adsorption by up to 0.03 eV (1.9%), a wider cell (where the site was the same) by 0.01 eV (0.7%), and more held layers by 0.05 eV (3.6%), where the percentages are of those energies' mean size. The film is taken to be this form of the crystal, though it may grow in another, or be amorphous.", "method": "Plane-wave PAW DFT in our DFT code. rev-vdW-DF2 made the structures and vibrations, from starts that learned potentials proposed, and r²SCAN+rVV10, optB88-vdW and RPBE are single points on those structures. optB88-vdW is close kin to rev-vdW-DF2, so their agreement shows little, and RPBE has no dispersion, so it binds large fragments too weakly. A star marks what is adsorbed. Each fragment is alone in its cell on a clean face, where a film that grows is crowded and rough. Energies are electronic, with no zero-point energy unless they say so. The slab is Al66Zr18, with its lowest 48 atoms held, in a cell of 1.47 nm² by 25 Å, with a dipole correction. Its k-mesh is 2×2 shifted for structures and 3×3 shifted for energies, which are extrapolated from a Gaussian smearing of 0.2 eV. Each energy had a search for lower electronic states. rev-vdW-DF2's also tested for a magnet, and the other methods have spin only where it found one. Wavenumbers are with the slab held still, so by the reduced mass the stretch of a bond to one of its atoms is too low, by up to about half where that atom is much the lighter. Reactants and products are each at their lowest found, and apart, from runs that aren't among those timed here. Free molecules and solids were relaxed in rev-vdW-DF2 too, in cells and meshes of their own, and each method has one cutoff for them and the slab. Atoms count as bonded within 1.22 times the sum of their covalent radii plus 0.1 Å, and hollows of different stacking aren't told apart.", "search": "The learned potential PET-MAD began 18 scans and 40 guesses with the bonds half made, and refined the lowest, which it also tried at 24 other places. Another learned potential climbed from 32 copies of the lowest tops. DFT tried 3 of the lowest paths, and a lower one may exist. Moves between sites and conformers are taken to be faster than the step. One calculator jumped between all these structures, which is the likely cause of any warning on its trajectory's energy.", "known_errors": ["Against 15 barriers of small molecules on Ru, Rh, Ir and NiAl, derived from measurements (three are those of functionals that match molecular beams, one of them RPBE), the mean absolute error was 0.41 eV (46% of the mean size) in rev-vdW-DF2, 0.50 (55%) in r²SCAN+rVV10, 0.35 (39%) in optB88-vdW and 0.16 (18%) in RPBE. On average rev-vdW-DF2 put the 7 from the gas 0.56 eV (77%) too low, the 5 splittings on the surface 0.29 eV (31%) too low and the 3 recombinations 0.28 eV (22%) too high. In rev-vdW-DF2, 29 differences between them of over 0.2 eV (0.87 on average) were 58% off, and 86% had the right sign. So rev-vdW-DF2 missed our pass mark (0.2 eV and 25%, with differences under 50% off and 85% right in sign). RPBE met it. Trends between faces are barely tested. No measured case had a halogen, a precursor or a large ligand, or was on Mo or a silicide.", "In all 26 whole reactions that were checked against tabulated enthalpies (of metal halides, carbonyls and RuO₄), all four methods put the way from the gaseous precursor to the film too far uphill, by a mean 1.6 to 1.9 eV a molecule (47% to 57% of the mean size). Their spread doesn't show this error, and how it's shared among the steps is unknown.", "A random 162 steps were searched again on PET-MAD alone, about three times as hard and from another seed. In rev-vdW-DF2 its top was over 0.1 eV lower (about 14% of a typical barrier) in 24, and that much higher in 11. Only 10 of the lower ones were converged saddles that lead to the products, and those were at most 0.5 eV lower.", "As a test of the program alone, VASP made r²SCAN+rVV10 single points on the same structures for 1099 steps of smaller fragments without spin. Its barriers differed from our DFT code's by a mean 0.004 eV (0.6% of their mean size), and by at most 0.03."], "outcome": "The top is a saddle that was converged on DFT's forces, with a negative curvature along its mode. DFT relaxations from its two sides gave the structures before and after it. Those could stop at 0.05 eV/Å, so either may be a shelf and no true minimum.", "top_above_the_reactants_eV": {"rev-vdW-DF2": 0.27, "r²SCAN+rVV10": 0.32, "optB88-vdW": 0.28, "RPBE": 0.27, "range": "0.05 eV, 18% of their mean size (0.05 eV without RPBE)"}, "top_above_the_free_molecule_eV": {"rev-vdW-DF2": -1.78, "r²SCAN+rVV10": -1.99, "optB88-vdW": -1.72, "RPBE": -1.34, "range": "0.65 eV, 38% of their mean size (0.27 eV without RPBE)", "signs": "agree"}, "reaction_energy_eV": {"rev-vdW-DF2": 0.12, "r²SCAN+rVV10": 0.16, "optB88-vdW": 0.15, "RPBE": 0.12, "range": "0.04 eV, 29% of their mean size (0.04 eV without RPBE)", "signs": "agree"}, "rates": {"about": "By transition-state theory, at kT/h over the highest in free energy of the top and the two sides, with no tunnelling, diffusion or count of equivalent paths. Where two fragments meet, a constant is per site, and is to be multiplied by both coverages. The adsorbate's atoms vibrate harmonically on a rigid slab, with imaginary modes and those under 50 cm⁻¹ raised to that, which understates the entropy of what is loosely bound.", "°C": [200, 300, 400], "forward": {"rev-vdW-DF2_zero_point_change_to_the_top_eV": -0.06, "rev-vdW-DF2_prefactor_over_the_top_at_300_°C_per_s": "1.7e+13", "log10_rate_constant_per_s": {"rev-vdW-DF2": [10.9, 11.4, 11.7], "r²SCAN+rVV10": [10.3, 10.9, 11.3], "optB88-vdW": [10.8, 11.3, 11.6], "RPBE": [10.9, 11.4, 11.7], "range": [0.6, 0.5, 0.4], "range_without_RPBE": [0.6, 0.5, 0.4]}}, "backward": {"rev-vdW-DF2_zero_point_change_to_the_top_eV": -0.03, "rev-vdW-DF2_prefactor_over_the_top_at_300_°C_per_s": "9.6e+12", "log10_rate_constant_per_s": {"rev-vdW-DF2": [11.7, 11.9, 12.1], "r²SCAN+rVV10": [11.5, 11.8, 12.0], "optB88-vdW": [11.8, 12.1, 12.3], "RPBE": [11.6, 11.9, 12.1], "range": [0.3, 0.3, 0.3], "range_without_RPBE": [0.3, 0.3, 0.3]}}, "from_the_gas": {"about": "Of an ideal gas that is trapped at every collision, and then either leaves or takes this step, on 15 sites a nm².", "collisions_per_site_and_s_at_10_Pa": [12000.0, 11000.0, 9800.0], "log10_chance_per_collision": {"rev-vdW-DF2": [0.0, 0.0, 0.0], "r²SCAN+rVV10": [0.0, 0.0, 0.0], "optB88-vdW": [0.0, 0.0, 0.0], "RPBE": [0.0, 0.0, 0.0], "range": [0.0, 0.0, 0.0], "range_without_RPBE": [0.0, 0.0, 0.0]}}}, "in_rev-vdW-DF2": {"apart": {"AlH2F*": "Al to 3 Al and 1 Zr; F to 1 Al; H to 1 Al", "AlHF*": "Al to 4 Al and 1 Zr; F to 1 Al", "H*": "H to 2 Al"}, "along_the_path": {"before": {"eV_against_the_top_on_the_structures_mesh": -0.26, "parting_Al1–H3_Å": 1.83, "bonded": "Al to 3 Al and 1 Zr; F to 1 Al; H to 1 Al"}, "top": {"eV_against_the_top_on_the_structures_mesh": 0.0, "parting_Al1–H3_Å": 3.13, "bonded": "Al to 4 Al and 1 Zr; F to 1 Al; H to 1 Al"}, "after": {"eV_against_the_top_on_the_structures_mesh": -0.15, "parting_Al1–H3_Å": 3.69, "bonded": "Al to 4 Al and 1 Zr; F to 1 Al; H to 2 Al"}}, "at_the_top": {"bonds_to_the_slab_Å": {"Al1–Zr(s)": [2.79], "Al1–Al(s)": [2.84, 2.93, 2.96, 3.14], "F2–Al(s)": [1.88], "H3–Al(s)": [1.65]}, "own_bonds_Å": {"Al1–F2": 1.87, "Al1–H4": 1.59}, "bader_charge_e": -1.29, "bader_charges_e": {"Al1": 1.1, "F2": -0.98, "H3": -0.71, "H4": -0.7}, "work_function_eV": {"clean": 4.21, "with_it": 4.5}, "d_band_centre_of_the_bonded_atoms_when_clean_eV": 1.24, "largest_move_of_a_slab_atom_Å": 0.17, "wavenumbers_cm-1": "300i 100 134 159 239 301 391 421 442 589 1584 1844", "structure_Å": "Al1 0.00 0.00 1.28; F2 0.09 -1.84 1.60; H3 -3.11 0.06 1.53; H4 0.24 0.65 2.71; Zr(s) -0.19 0.27 -1.49; Al(s) -0.70 2.78 -0.01; Al(s) -2.62 0.77 0.13; Al(s) 2.43 -0.25 -0.33; Al(s) 0.35 -2.42 -0.17"}}, "notes": ["No barrier was sought between the gas and its adsorbed state."], "run_times": ["a search for a fragment's poses with the learned potential PET-MAD (88 atoms): 145 s on 16 vCPUs (AMD EPYC).", "a search for a step's saddles with the learned potential PET-MAD (88 atoms): 506 s on 16 vCPUs (AMD EPYC).", "rev-vdW-DF2 search for a saddle and its ends in our DFT code, with the learned potential PET-MAD choosing the steps (88 atoms): 865 s on 16 vCPUs (Intel Xeon).", "rev-vdW-DF2 relaxation of a slab in our DFT code (84 atoms): 34 s on 16 vCPUs (Intel Xeon).", "rev-vdW-DF2 single point on a slab in our DFT code, with a search for lower electronic states, 3 runs (84 to 88 atoms): 63 to 272 s each on 16 vCPUs (AMD EPYC, Intel Xeon).", "r²SCAN+rVV10 single point on a slab in our DFT code, with a search for lower electronic states, 2 runs (84 to 88 atoms): 99 to 142 s each on 16 vCPUs (AMD EPYC, Intel Xeon).", "optB88-vdW single point on a slab in our DFT code, with a search for lower electronic states, 2 runs (84 to 88 atoms): 45 to 56 s each on 16 vCPUs (AMD EPYC).", "RPBE single point on a slab in our DFT code, with a search for lower electronic states, 2 runs (84 to 88 atoms): 25 to 31 s each on 16 vCPUs (AMD EPYC).", "searches for saddles and their ends with a learned potential, and not DFT (88 atoms): 16 s on one shared H100.", "rev-vdW-DF2 force constants of an adsorbate by finite differences in our DFT code (88 atoms): 447 s on 16 vCPUs (AMD EPYC)."]}